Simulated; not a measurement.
{"formula": "Y3ZnSn2", "space_group": "Pnma", "property": "Mössbauer parameters", "of": {"nucleus": "119Sn"}, "method": {"name": "r²SCAN", "program": "dft", "known_error": "In our tests its isomer shifts missed 27 measured ones by 0.12 mm/s on average, and its splittings were typically a quarter off, and too large for tin(II)."}, "notes": ["The parameters are for atoms at rest. Velocities are for the γ ray of 23.87 keV. The splitting has the sign of eQVzz, for the excited level's tabulated quadrupole moment Q of −132 mb (Stone, IAEA, INDC(NDS)-0833, 2021). A site's number counts its element's sites in the structure's order.", "The hyperfine field rests on the calculated magnetic order, leaves out its orbital and dipolar parts, and isn't given as a value. At Sb in Pd₂MnSb it was 15% too large (Phys. Rev. C 13, OSTI 7362589).", "The isomer shift is against CaSnO₃ or SnO₂, from the density at the nucleus by a straight line that is fitted to the measured shifts of 27 sites. How well it ranks similar crystals hasn't been tested.", "Spin–orbit coupling is left out, which can move the gradients at and beside Sn. In our tests it moved some heavy elements' by next to nothing, and Bi's in Bi₂Se₃ by over half.", "The gradients are those of the magnetic state, whose order, uneven filling of the orbitals or slight distortion can give a site a gradient or an asymmetry that the structure's symmetry forbids.", "Where the asymmetry is near 1, the signs and Vzz's axis say little."], "caution": "The crystal's structure or ground state is in some doubt; see the notes after the results.", "values": {"sites": {"Sn1": {"isomer_shift_mm_per_s": 1.76, "quadrupole_splitting_mm_per_s": 0.83, "Vzz_1e21_V_per_m2": -8.83, "asymmetry": 0.93, "Vzz_axis": "along b", "contact_hyperfine_field_T": null}, "Sn2": {"isomer_shift_mm_per_s": 1.71, "quadrupole_splitting_mm_per_s": -0.58, "Vzz_1e21_V_per_m2": 6.5, "asymmetry": 0.7, "Vzz_axis": "along b", "contact_hyperfine_field_T": null}}, "mean_isomer_shift_mm_per_s": 1.74}, "structure": {"cell": {"a": 12.039, "b": 4.434, "c": 11.856}, "sites": [["Y", "4c", 0.0516, 0.25, 0.1247], ["Y", "4c", 0.2115, 0.25, 0.7994], ["Y", "4c", 0.3694, 0.25, 0.0645], ["Zn", "4c", 0.1424, 0.25, 0.3555], ["Sn", "4c", 0.3127, 0.25, 0.5038], ["Sn", "4c", 0.4834, 0.25, 0.8203]], "relaxed_in": "r²SCAN", "starting_structure": "a guess, made by putting other elements into a known structure and scaling its cell"}, "ground_state": {"method": "r²SCAN", "program": "dft", "energy_above_hull_meV_per_atom": 37, "magnetic_order": "ferromagnetic", "kind_of_order_is_decided_in_this_method": false}, "notes_on_the_results": {"notes": ["At Sn1 the calculation gives a contact hyperfine field of −2.3 T, counted as positive along the crystal's net spin moment.", "At Sn2 the calculation gives a contact hyperfine field of −3.1 T, counted as positive along the crystal's net spin moment.", "By Löwdin's projections, Sn1's valence shell holds 1.39 s and 3.47 p electrons, of which the p orbital along the axis of Vzz holds 1.18 electrons, and the two across it 1.14 each on average; Sn2's valence shell holds 1.39 s and 3.53 p electrons, of which the p orbital along the axis of Vzz holds 1.16 electrons, and the two across it 1.19 each on average. These counts move charge from anions to cations, so they compare only between sites with like neighbours, and to about 0.03 electron. In our tests an imbalance of under 0.2 electron followed the gradient poorly. In a few test crystals an s electron was worth about +3.6 mm/s of shift, and a p electron −0.4.", "The remaining notes are on the crystal's structure and ground state.", "The magnetic order is undecided, since the lowest states are too close to rank with confidence. DFT often gives a metal weak moments that the real one lacks, so this one's may not be real."]}, "run_times": {"this_property": ["r²SCAN single point with electric field gradients, 2 runs (24 atoms, spin-polarised): 2.7 min (144 k-points) and 3.9 min (350 k-points) on 16 vCPUs (Intel Xeon).", "r²SCAN single point (24 atoms, 144 k-points, spin-polarised): 4.7 min on 16 vCPUs (Intel Xeon).", "Together these used 3.0 vCPU-hours."]}}